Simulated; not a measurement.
{"formula": "BaZn3V2O8(OH)2", "space_group": "R-3m", "property": "point defect", "of": {"defect": "Mn on Zn's site"}, "method": {"name": "r²SCAN supercell at one k-point, searched from several starting structures in PBEsol, corrected for its size, and set against HSE06's band edges", "program": "VASP 6.6.1, with our DFT code for the band edges and the permittivity, and pydefect 0.10.1 for the correction", "known_error": "Twenty-nine levels of Ti to Cu, nearly all in tetrahedral semiconductors, were 0.2 eV from measured ones on average, but both in gaps of over 3.5 eV were 0.8 too high; formation energies were 0.5 eV off for Schottky and Frenkel pairs, nearly all in halides, and a like calculation of neutral oxygen vacancies was 0.8 eV off."}, "notes": ["Only the nearest neighbours are listed, so longer bonds may be left out. In such a compound of V, HSE06's gap may be too wide as well as too narrow, and the levels' depths err with it. The edges' error also passes into the formation energies of charged states, and of those with a shallow or localised carrier.", "The remaining notes are on the crystal's structure and ground state.", "In our tests on thirteen oxides of pentavalent V, the gap in r²SCAN was from 13% narrower than the measured one to 30% wider, and more often wider."], "caution": "Some of these results are doubtful; see the notes after them.", "values": {"host_band_gap_eV": 4.66, "stable_charges": [2, 1, 0], "further_charges_may_be_stable": true, "transition_levels": [{"charges": "+2/+1", "above_valence_band_eV": 1.88, "below_conduction_band_eV": 2.78}, {"charges": "+1/0", "above_valence_band_eV": 2.66, "below_conduction_band_eV": 1.99}], "formation_energy_with_fermi_level_at_valence_band_top_eV": {"+2": -4.26, "+1": -2.38, "0": 0.28, "-1": 5.12}, "formation_energy_with_fermi_level_in_mid_gap_eV": -0.05, "growth_for_these_energies": {"favours_the_defect": "most", "chemical_potentials_from_elements_at_0_K_eV": {"Mn": -2.66, "Zn": -1.69}, "in_equilibrium_with": ["H₂ gas at 1000 K and 1 bar", "solid Mn₂V₂O₇", "solid ZnMn₂O₄ from the Materials Project", "solid Ba₂MnV₂O₈(OH) from the Materials Project"]}, "unpaired_electrons": {"+2": 3, "+1": 4, "0": 5}, "capture_of_a_carrier": {"charge_before": 0, "captures": "hole", "zero_phonon_line_eV": 2.66, "relaxation_energy_eV": null, "mean_phonon_energy_meV": null, "huang_rhys_factor": null, "classical_barrier_to_nonradiative_capture_eV": null, "emission_peak_if_radiative_eV": null, "emission_width_at_300_K_eV": null}}, "structure": {"cell": {"a": 5.941, "c": 20.941}, "sites": [["Ba", "3a", 0, 0, 0], ["Zn", "9d", 0.5, 0, 0.5], ["V", "6c", 0, 0, 0.4121], ["O", "6c", 0, 0, 0.2102], ["O", "6c", 0, 0, 0.3326], ["O", "18h", 0.1607, 0.8393, 0.562], ["H", "6c", 0, 0, 0.2577]], "relaxed_in": "r²SCAN", "starting_structure": "a measured one from the Crystallography Open Database"}, "ground_state": {"method": "r²SCAN", "program": "our DFT code", "energy_above_hull_meV_per_atom": 0, "magnetic_order": "none"}, "notes_on_the_results": {"notes": ["By its imaginary polar vibration the perfect crystal would distort at 0 K, and these numbers are for the undistorted form.", "Charges from +3 to −1 were calculated, in a supercell of 72 atoms whose images lie 9.8 Å apart. There, at one mean-value k-point, away from Γ, VASP relaxed 28 defect structures with PBEsol, and then, with r²SCAN, the best at each charge that the defect held. A relaxation stops, often at its first step in the second functional, once it is predicted to gain under 4 meV more in the first or 8 meV in the second, and that gain is counted. One that runs out of steps may have up to 50 meV left. The size correction (after Kumagai and Oba) uses a static permittivity taken as 12 to 54 by axis. In our DFT code's perturbation theory with r²SCAN a polar vibration is imaginary, at 21i cm⁻¹, so the crystal has no static permittivity of its own, and that vibration is taken as real and very soft.", "Aligned by the mean electrostatic potential, HSE06's valence-band top lies 0.90 eV below r²SCAN's, and its conduction-band bottom 0.53 eV above r²SCAN's, whose gap is 3.22 eV with the supercell's settings. Unless it is said below, a deep level stays put while those edges move, so its depth changes by that edge's shift.", "No negative state was found to be stable in the gap (though the crossing (0/−1) lies only 0.18 eV inside the conduction band).", "At a charge of +2, with three unpaired electrons and 95% of the atoms' spin on one Mn, it has 6 O at 1.88 to 1.92 Å, where Zn had 6 O at 1.94 to 2.18 Å. At a charge of +1, with four unpaired electrons and 93% of the atoms' spin on one Mn, it has 6 O at 1.88 to 2.06 Å, where Zn had 6 O at 1.94 to 2.18 Å. At a charge of 0, with five unpaired electrons and 91% of the atoms' spin on one Mn, it has 6 O at 2.02 to 2.15 Å, where Zn had 6 O at 1.94 to 2.18 Å.", "At a charge of 0 the defect can capture a hole from the valence-band top, which frees 2.66 eV. The energy that the atoms then give to phonons is too sensitive to the small forces that were left on the initial structure, so it isn't given, and nor is what follows from it. Any error in HSE06's gap passes into these energies. Transitions within Mn's own d or f shells weren't calculated.", "Where Mn has a partly filled d or f shell, its levels are less sure, since r²SCAN misplaces such a shell. At a charge of −1 a state with four unpaired electrons lay lowest in PBEsol, but had some of its charge in a band. So the one that was kept, with two unpaired electrons, may be an excited state, and that charge more stable than it seems.", "With the Fermi level at the valence-band top, the formation energy is −2.37 eV at a charge of +3. By these runs that charge is never stable, and in a larger cell the defect may not keep it.", "H₂ and O₂ are taken as no richer than at 1000 K and 1 bar, and all else is at 0 K. Elemental Mn is taken as antiferromagnetic, body-centred cubic δ-Mn. That came out below α-Mn, the real form at room temperature, in the collinear magnetic orders that we calculated. With the Fermi level less than 2.38 eV above the valence-band top its energy is below zero, so it would form until it had pushed the Fermi level back."]}, "run_times": {"this_property": ["Our DFT code, r²SCAN single point (18 atoms, 50 k-points): 10 s on 4 vCPUs (AMD EPYC).", "Our DFT code, HSE06 single point with band energies (18 atoms, 25 k-points, bands at 3 k-points): 56 s on 16 vCPUs (AMD EPYC).", "Our DFT code, r²SCAN single point with band energies (18 atoms, 108 k-points, bands at 4 k-points): 11 s on 4 vCPUs (AMD EPYC).", "Our DFT code, r²SCAN DFPT Γ-point phonons, permittivity and Born charges with their ground state (18 atoms, 50 k-points, further k-points of its own for the field's response): 32 s on 16 vCPUs (AMD EPYC).", "pydefect, finite-size charge corrections, 32 runs: 2 to 4 s each on 4 vCPUs, summing to 89 s.", "Its runs, timed or not, include those on the perfect crystal, and any on an element, but not those behind its hull of competing phases."]}}